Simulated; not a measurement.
{"material": "amorphous SiO₂/largely crystalline HfO₂ with an oxide layer of Rb", "family": "dipole layers between amorphous silica and largely crystalline hafnia", "design": {"dopant": "Rb", "codopant": null, "share": 50}, "added_cations_1e14_per_cm2": {"Rb": 7.26}, "method": "Learned potentials made this structure. NEP89 quenched the two films, and PET-MAD relaxed them, and then, with every mass set to 25 u, melted the middle of the stack at 5000 K, held it at 3200 K for 4.5 ps, cooled it to 1400 K in 9 ps and then to 100 K, and relaxed it. r²SCAN at 500 eV (PAW, Γ point, dipole correction) then relaxed it for up to 12 steps, towards 0.12 eV/Å. Atoms tagged 0 stayed where the potentials put them, and those tagged 2 moved as one body. The undoped stacks' and crystalline oxides' values were calculated beforehand in the DFT code, with the same PAW files. A threshold shift is the vacuum step of a blank, which is the same stack with a layer of HfO₂, less this stack's.", "check_against_measurements": "This method missed its check: for six elements, differences between mean shifts were 0.32 V off, where 0.25 was allowed and predicting no change gives 0.44. That supports a large change's direction, and not its size. The other quantities are unchecked. No measured shift was compared for Rb.", "limits": "There is no silicon channel, gate metal or fixed charge, and the layer was put at the interface by hand. The potentials have no explicit long-range electrostatics. PET-MAD's energies favour large dipoles more than r²SCAN's do, so it probably exaggerates differences between layers. The slab's free faces can set its gap. The melt's height is fixed by an assumed volume for each oxide, which the added thickness mostly repeats.", "note": "This is one small glass. Its step scatters from glass to glass by 0.6 to 1.2 V, depending on the layer, so only the mean of many is a prediction. A state's shares are as the DFT code divides it among the atoms, and another division would give other shares.", "zero_of_the_shifts": "The blank only adds HfO₂ to HfO₂, which should shift nothing, yet its vacuum step lies 0.26 ± 0.05 V from that of the stack with no layer, for an unknown cause. So the zero of these shifts is unsure by about that much, and those from the blank were mostly more negative than the measured ones.", "threshold_shift_of_all_cells_V": {"mean": -2.166, "standard_error": 0.126, "cells": 112, "mean_from_the_stack_with_no_layer": -1.906}, "r2SCAN": {"vacuum_step_hafnia_less_silica_eV": -2.36, "slab_gap_eV": 2.222, "highest_filled_state_shares": {"Si": 0.05, "O": 0.93, "Hf": 0.0, "Rb": 0.02}, "lowest_empty_state_shares": {"Si": 0.01, "O": 0.47, "Hf": 0.33, "Rb": 0.19}, "threshold_shift_V": 0.967, "largest_force_left_eV_per_angstrom": 0.083, "dopants": {"Rb": {"effective_coordination_number": 5.03, "oxygen_bond_angstrom": 2.857, "share_of_its_oxygens_on_Si": 0.65, "share_of_its_oxygens_on_Hf": 0.42}}, "Si_O_Si_bridges": 44, "oxygens_on_one_Si": 8, "O_O_bonds": 0}, "structure_from_the_learned_potentials": {"cell_angstrom": [10.5, 10.5, 29.0], "elements": "Si O O O O O O O O O Si Si O Si O O O O O Si O O Si Si Si O O Si O O O O O Si Si Si Si O O O Si O Si O O Si O Si O O O O O O O Si Si O O Si O Si Si O O Si O O O O O Si Hf Hf O Hf Hf O O O Hf O Hf O O O O O O O O O O O Hf Hf O O O O O O O O O O O Hf O O O Hf O Hf Hf O Hf O O Hf O Hf Hf O O Hf O O Hf O O Hf Hf O Hf O O O Hf O Hf O O Hf Rb O Rb Rb O Rb Rb Rb Rb Rb O O", "tags": "010010000000111110100001100110100011110101010110101010110010011000011110111212122212222222211122112221121221121212111212122211122111212111121221111111111111", "positions_angstrom": [[1.001, 0.464, 6.043], [0.652, 9.471, 10.049], [0.733, 9.462, 5.416], [10.414, 1.648, 5.701], [2.741, 8.768, 11.591], [9.079, 9.995, 8.38], [3.467, 5.588, 7.255], [7.79, 6.24, 5.055], [2.524, 7.428, 5.43], [0.857, 7.606, 7.368], [3.625, 1.691, 6.506], [9.263, 5.832, 5.638], [5.772, 2.417, 12.209], [4.142, 9.468, 11.352], [8.057, 4.844, 9.506], [9.244, 3.112, 15.531], [7.29, 6.643, 11.466], [1.061, 4.887, 7.604], [8.18, 1.526, 12.597], [0.24, 6.236, 7.998], [2.949, 3.075, 6.993], [9.174, 3.035, 7.734], [0.988, 7.881, 5.765], [8.105, 5.261, 11.081], [3.116, 4.517, 11.007], [4.939, 6.402, 5.107], [7.831, 2.153, 5.677], [9.014, 4.372, 16.445], [0.269, 6.41, 9.582], [4.55, 7.909, 7.187], [4.764, 1.784, 9.921], [6.599, 3.22, 7.734], [0.977, 0.293, 7.649], [2.572, 4.368, 7.867], [7.358, 2.503, 11.681], [0.027, 0.142, 9.004], [0.469, 6.155, 11.15], [7.344, 8.948, 10.216], [10.41, 6.859, 5.045], [5.364, 8.458, 11.864], [3.802, 6.824, 6.222], [7.6, 2.437, 10.05], [9.294, 2.764, 6.111], [7.55, 4.108, 12.052], [5.089, 1.95, 5.839], [6.343, 7.751, 10.744], [2.872, 4.181, 9.427], [7.906, 3.385, 8.712], [1.645, 5.112, 11.537], [3.947, 0.714, 7.74], [4.131, 0.42, 12.105], [9.305, 6.053, 7.262], [10.351, 1.469, 9.792], [6.349, 5.993, 7.217], [4.317, 5.39, 11.445], [4.423, 1.919, 11.49], [7.565, 9.588, 8.711], [6.233, 4.165, 5.28], [0.543, 7.572, 11.922], [6.339, 5.727, 5.61], [6.504, 0.295, 8.485], [4.959, 0.513, 8.94], [1.124, 9.109, 11.571], [2.498, 0.951, 5.595], [7.126, 8.416, 7.692], [6.422, 2.822, 6.148], [9.533, 4.225, 5.385], [9.604, 5.452, 11.65], [5.612, 7.109, 9.484], [3.203, 2.965, 11.729], [4.484, 9.708, 9.79], [5.906, 7.376, 7.922], [1.873, 2.944, 19.772], [9.004, 2.946, 19.835], [7.501, 5.025, 16.461], [8.828, 7.068, 23.526], [5.349, 8.06, 19.762], [1.824, 8.322, 21.942], [1.828, 9.545, 18.359], [1.827, 0.347, 22.137], [3.577, 9.734, 22.426], [5.326, 8.322, 21.944], [6.973, 5.501, 18.433], [0.08, 5.918, 23.95], [3.576, 3.111, 23.897], [8.827, 5.595, 22.14], [0.077, 8.358, 23.899], [5.325, 3.071, 21.94], [7.073, 3.11, 23.896], [7.076, 8.36, 23.901], [3.578, 0.671, 23.95], [1.839, 1.488, 18.198], [3.545, 4.222, 20.3], [0.162, 1.748, 20.129], [3.577, 4.483, 22.426], [0.077, 9.732, 22.428], [8.612, 1.362, 18.68], [7.008, 6.867, 20.078], [0.077, 3.109, 23.895], [7.076, 0.67, 23.955], [1.827, 3.072, 21.941], [7.073, 9.447, 20.148], [10.281, 5.415, 16.425], [3.578, 5.92, 23.953], [3.567, 9.502, 20.317], [8.826, 8.322, 21.944], [5.329, 0.346, 22.136], [0.085, 0.227, 18.805], [3.604, 6.995, 19.782], [5.326, 5.597, 22.137], [8.779, 6.558, 18.379], [7.076, 9.733, 22.43], [1.883, 4.296, 18.257], [1.828, 7.067, 23.524], [5.158, 3.027, 19.816], [5.197, 4.267, 18.249], [7.077, 0.036, 18.205], [8.826, 0.346, 22.141], [7.114, 10.421, 16.325], [5.327, 1.818, 23.524], [1.73, 6.85, 18.075], [8.827, 1.818, 23.526], [5.326, 7.068, 23.526], [7.075, 5.921, 23.95], [3.529, 1.726, 20.119], [3.567, 0.261, 18.774], [5.547, 1.438, 18.595], [0.077, 0.67, 23.951], [1.828, 1.819, 23.524], [0.094, 4.284, 20.226], [0.1, 9.518, 20.34], [1.861, 8.064, 19.776], [7.075, 4.484, 22.425], [9.119, 3.997, 18.12], [0.078, 4.483, 22.425], [5.122, 9.446, 18.229], [7.11, 3.948, 20.09], [9.041, 9.387, 18.268], [8.784, 8.028, 19.802], [1.83, 5.597, 22.134], [0.17, 5.619, 18.496], [3.573, 8.361, 23.896], [8.826, 3.072, 21.942], [3.561, 5.658, 18.023], [6.553, 2.328, 15.161], [0.113, 7.016, 20.041], [8.545, 9.372, 12.514], [9.568, 0.588, 15.03], [5.498, 6.793, 18.047], [0.348, 2.384, 12.068], [1.711, 3.456, 15.652], [1.365, 7.334, 15.183], [5.509, 5.341, 13.691], [5.505, 8.239, 15.75], [0.658, 10.049, 12.76], [3.547, 5.787, 16.136]]}, "structure_after_r2SCAN": {"cell_angstrom": [10.5, 10.5, 29.0], "elements": "Si O O O O O O O O O Si Si O Si O O O O O Si O O Si Si Si O O Si O O O O O Si Si Si Si O O O Si O Si O O Si O Si O O O O O O O Si Si O O Si O Si Si O O Si O O O O O Si Hf Hf O Hf Hf O O O Hf O Hf O O O O O O O O O O O Hf Hf O O O O O O O O O O O Hf O O O Hf O Hf Hf O Hf O O Hf O Hf Hf O O Hf O O Hf O O Hf Hf O Hf O O O Hf O Hf O O Hf Rb O Rb Rb O Rb Rb Rb Rb Rb O O", "tags": "010010000000111110100001100110100011110101010110101010110010011000011110111212122212222222211122112221121221121212111212122211122111212111121221111111111111", "positions_angstrom": [[1.001, 0.464, 6.043], [0.695, 9.445, 9.975], [0.733, 9.462, 5.416], [10.414, 1.648, 5.701], [2.778, 8.726, 11.552], [9.079, 9.995, 8.38], [3.467, 5.588, 7.255], [7.79, 6.24, 5.055], [2.524, 7.428, 5.43], [0.857, 7.606, 7.368], [3.625, 1.691, 6.506], [9.263, 5.832, 5.638], [5.825, 2.356, 12.196], [4.167, 9.458, 11.32], [8.083, 4.847, 9.488], [9.891, 3.591, 14.845], [7.368, 6.674, 11.431], [1.061, 4.887, 7.604], [8.288, 1.605, 12.556], [0.24, 6.236, 7.998], [2.949, 3.075, 6.993], [9.174, 3.035, 7.734], [0.988, 7.881, 5.765], [8.148, 5.267, 11.054], [3.17, 4.527, 11.002], [4.939, 6.402, 5.107], [7.831, 2.153, 5.677], [9.654, 4.846, 15.758], [0.279, 6.407, 9.58], [4.55, 7.909, 7.187], [4.764, 1.781, 9.915], [6.599, 3.22, 7.734], [0.977, 0.293, 7.649], [2.572, 4.368, 7.867], [7.394, 2.51, 11.641], [0.024, 0.135, 8.985], [0.496, 6.154, 11.142], [7.373, 8.983, 10.233], [10.41, 6.859, 5.045], [5.4, 8.464, 11.862], [3.802, 6.824, 6.222], [7.6, 2.431, 10.023], [9.294, 2.764, 6.111], [7.539, 4.124, 12.005], [5.089, 1.95, 5.839], [6.393, 7.771, 10.732], [2.895, 4.194, 9.432], [7.906, 3.385, 8.712], [1.706, 5.149, 11.542], [3.947, 0.714, 7.74], [4.135, 0.405, 12.092], [9.305, 6.053, 7.262], [10.341, 1.444, 9.787], [6.349, 5.993, 7.217], [4.368, 5.38, 11.486], [4.457, 1.91, 11.485], [7.565, 9.588, 8.711], [6.233, 4.165, 5.28], [0.563, 7.585, 11.885], [6.339, 5.727, 5.61], [6.504, 0.295, 8.485], [4.965, 0.518, 8.929], [1.159, 9.103, 11.484], [2.498, 0.951, 5.595], [7.126, 8.416, 7.692], [6.422, 2.822, 6.148], [9.533, 4.225, 5.385], [9.646, 5.419, 11.637], [5.639, 7.121, 9.492], [3.252, 2.976, 11.739], [4.504, 9.701, 9.77], [5.906, 7.376, 7.922], [2.488, 3.43, 19.075], [9.623, 3.432, 19.141], [8.134, 5.481, 15.812], [9.456, 7.55, 22.841], [5.959, 8.533, 19.092], [2.453, 8.805, 21.257], [2.449, 10.032, 17.684], [2.456, 0.83, 21.452], [4.205, 10.217, 21.74], [5.955, 8.805, 21.259], [7.579, 6.0, 17.743], [0.709, 6.401, 23.265], [4.205, 3.594, 23.212], [9.456, 6.078, 21.455], [0.706, 8.84, 23.214], [5.954, 3.554, 21.255], [7.702, 3.593, 23.211], [7.705, 8.843, 23.216], [4.207, 1.154, 23.265], [2.457, 1.968, 17.546], [4.172, 4.718, 19.601], [0.775, 2.237, 19.452], [4.206, 4.966, 21.74], [0.706, 10.215, 21.743], [9.206, 1.842, 18.012], [7.623, 7.348, 19.408], [0.706, 3.592, 23.21], [7.705, 1.153, 23.27], [2.456, 3.555, 21.256], [7.693, 9.924, 19.484], [10.883, 5.93, 15.751], [4.206, 6.403, 23.268], [4.176, 9.993, 19.648], [9.455, 8.805, 21.259], [5.958, 0.829, 21.451], [0.708, 0.717, 18.144], [4.218, 7.485, 19.133], [5.954, 6.08, 21.452], [9.394, 7.032, 17.719], [7.705, 10.216, 21.745], [2.5, 4.77, 17.562], [2.457, 7.55, 22.839], [5.787, 3.52, 19.122], [5.817, 4.742, 17.547], [7.678, 0.482, 17.572], [9.455, 0.829, 21.456], [7.674, 10.761, 15.715], [5.956, 2.301, 22.839], [2.342, 7.339, 17.438], [9.455, 2.301, 22.84], [5.955, 7.551, 22.841], [7.704, 6.404, 23.265], [4.159, 2.227, 19.44], [4.183, 0.756, 18.116], [6.178, 1.929, 17.918], [0.706, 1.153, 23.266], [2.457, 2.302, 22.839], [0.717, 4.767, 19.546], [0.738, 9.997, 19.664], [2.466, 8.555, 19.102], [7.704, 4.966, 21.74], [9.792, 4.453, 17.427], [0.707, 4.966, 21.74], [5.718, 9.937, 17.59], [7.736, 4.442, 19.401], [9.674, 9.87, 17.612], [9.411, 8.496, 19.126], [2.458, 6.08, 21.449], [0.788, 6.096, 17.813], [4.202, 8.844, 23.211], [9.455, 3.555, 21.257], [4.154, 6.138, 17.409], [7.109, 2.816, 14.88], [0.724, 7.492, 19.376], [8.592, 9.477, 12.617], [10.129, 0.943, 14.746], [6.11, 7.288, 17.375], [0.362, 2.544, 11.924], [2.313, 4.18, 14.674], [1.905, 7.938, 14.59], [5.801, 5.639, 13.609], [5.764, 8.843, 15.07], [0.763, 10.058, 12.68], [4.096, 6.338, 15.544]]}, "run_times": ["melt and quench of 2 cells with the learned potential PET-MAD, 64 runs (156 atoms): 2,021 to 5,232 s each on 4 vCPUs (AMD EPYC, Intel Xeon).", "r²SCAN relaxation, 121 runs (156 atoms): 140 to 1,164 s each on 16 vCPUs (AMD EPYC, Intel Xeon).", "HSE06 single point, 4 runs (156 atoms): 389 to 1,005 s each on 16 vCPUs (AMD EPYC, Intel Xeon)."]}